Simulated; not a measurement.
{"formula": "KMoO3(IO3)", "space_group": "P2_1/c", "property": "electric field gradients and quadrupole couplings", "method": {"name": "r²SCAN", "program": "dft", "known_error": "In our tests on 74 crystals, 83 quadrupole couplings of various elements lay typically 10% from the measured ones, and within 25% four times in five, though small ones can be far off."}, "notes": ["The gradients are for atoms at rest. Vzz is the tensor's principal value of largest size. A coupling is the size of eQVzz/h, for the isotope's tabulated quadrupole moment Q (Stone, IAEA, INDC(NDS)-0833, 2021). A site's number counts its element's sites in the structure's order.", "Spin–orbit coupling is left out, which can move the gradients at and beside I. In our tests it moved some heavy elements' by next to nothing, and Bi's in Bi₂Se₃ by over half.", "The remaining notes are on the crystal's structure and ground state.", "In a wide-gap oxide of Ti, V, Nb, Ta, Mo or W, the gap in r²SCAN is typically 0 to 15% below the measured edge of absorption, by our tests."], "caution": "Some of these results are doubtful; see the notes after them.", "structure": {"cell": {"a": 7.536, "b": 7.497, "c": 10.77, "beta": 112.26}, "sites": [["K", "4e", 0.0847, 0.2302, 0.4259], ["Mo", "4e", 0.4889, 0.4984, 0.2199], ["I", "4e", 0.3092, 0.6756, 0.4552], ["O", "4e", 0.0651, 0.7145, 0.3519], ["O", "4e", 0.2703, 0.5473, 0.589], ["O", "4e", 0.268, 0.5693, 0.1011], ["O", "4e", 0.3487, 0.0259, 0.8678], ["O", "4e", 0.3555, 0.0505, 0.3566], ["O", "4e", 0.4717, 0.2421, 0.6981]], "relaxed_in": "r²SCAN", "starting_structure": "a calculated one from the Materials Project"}, "values": {"sites": {"K": {"Vzz_1e21_V_per_m2": -1.09, "asymmetry": 0.91, "isotope": "39K", "quadrupole_coupling_size_MHz": 1.58, "highest_NQR_line_MHz": 0.895}, "Mo": {"Vzz_1e21_V_per_m2": 6.54, "asymmetry": 0.27, "isotope": "95Mo", "quadrupole_coupling_size_MHz": 3.48, "highest_NQR_line_MHz": 1.03}, "I": {"Vzz_1e21_V_per_m2": -55.8, "asymmetry": 0.25, "Vzz_axis": "at 48° to its shortest bond (to O)", "isotope": "127I", "quadrupole_coupling_size_MHz": 927, "highest_NQR_line_MHz": 275}, "O1": {"Vzz_1e21_V_per_m2": 15.1, "asymmetry": 0.2, "isotope": "17O", "quadrupole_coupling_size_MHz": 9.32, "highest_NQR_line_MHz": 2.77}, "O2": {"Vzz_1e21_V_per_m2": 14.1, "asymmetry": 0.32, "isotope": "17O", "quadrupole_coupling_size_MHz": 8.71, "highest_NQR_line_MHz": 2.56}, "O3": {"Vzz_1e21_V_per_m2": -2.48, "asymmetry": 0.53, "isotope": "17O", "quadrupole_coupling_size_MHz": 1.54, "highest_NQR_line_MHz": 0.44}, "O4": {"Vzz_1e21_V_per_m2": 13.0, "asymmetry": 0.29, "isotope": "17O", "quadrupole_coupling_size_MHz": 8.03, "highest_NQR_line_MHz": 2.37}, "O5": {"Vzz_1e21_V_per_m2": 2.57, "asymmetry": 0.99, "isotope": "17O", "quadrupole_coupling_size_MHz": 1.59, "highest_NQR_line_MHz": 0.421}, "O6": {"Vzz_1e21_V_per_m2": 3.52, "asymmetry": 0.79, "isotope": "17O", "quadrupole_coupling_size_MHz": 2.18, "highest_NQR_line_MHz": 0.597}}}, "ground_state": {"method": "r²SCAN", "program": "dft", "energy_above_hull_meV_per_atom": 0, "magnetic_order": "none"}, "notes_on_the_results": {"notes": ["By Löwdin's projections, I's p orbital along the axis of Vzz holds 1.15 electrons, and the two across it 0.85 each on average. These counts move charge from anions to cations, so they compare only between sites with like neighbours, and to about 0.03 electron. In our tests such counts followed large changes of a gradient, but not always those of about 10%.", "Where the asymmetry is near 1, Vzz's sign and axis say little."]}, "run_times": {"this_property": ["r²SCAN single point with electric field gradients (36 atoms, 72 k-points): 18 s on 16 vCPUs (AMD EPYC).", "r²SCAN single point (36 atoms, 72 k-points): 25 s on 16 vCPUs (AMD EPYC).", "Together these used 11 vCPU-minutes."]}}